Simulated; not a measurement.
{"formula": "InBO3", "space_group": "R-3c", "property": "point defect", "of": {"defect": "Si on B's site"}, "method": {"name": "r²SCAN supercell at one k-point, searched from several starting structures in PBEsol, corrected for its size, and set against HSE06's band edges", "program": "VASP 6.6.1, with our DFT code for the band edges and the permittivity, and pydefect 0.10.1 for the correction", "known_error": "Twenty donors' levels were 0.15 eV from measured ones on average, but the seven deeper than 0.1 eV were 0.4 off and the worst 1.4; formation energies were 0.5 eV off for Schottky and Frenkel pairs, nearly all in halides, and a like calculation of neutral oxygen vacancies was 0.8 eV off."}, "notes": ["The remaining notes are on the crystal's structure and ground state.", "The gap in r²SCAN is typically 20 to 30% too narrow, by our tests."], "caution": "Some of these results are doubtful; see the notes after them.", "structure": {"cell": {"a": 4.841, "c": 15.511}, "sites": [["In", "6b", 0, 0, 0], ["B", "6a", 0, 0, 0.25], ["O", "18e", 0.2844, 0, 0.25]], "relaxed_in": "r²SCAN", "starting_structure": "a measured one from the Crystallography Open Database"}, "values": {"host_band_gap_eV": 4.7, "stable_charges": [1, 0], "further_charges_may_be_stable": true, "transition_levels": [{"charges": "+1/0", "above_valence_band_eV": null, "below_conduction_band_eV": null}], "formation_energy_with_fermi_level_at_valence_band_top_eV": {"+1": -1.1, "0": null, "-1": 8.04}, "formation_energy_with_fermi_level_in_mid_gap_eV": 1.25, "growth_for_these_energies": {"favours_the_defect": "most", "chemical_potentials_from_elements_at_0_K_eV": {"Si": -2.74, "B": -1.95}, "in_equilibrium_with": ["elemental In", "solid SiO₂ from the Materials Project", "solid In₂Si₂O₇ from the Materials Project"]}, "unpaired_electrons": {"+1": 0, "0": 1}}, "ground_state": {"method": "r²SCAN", "program": "our DFT code", "energy_above_hull_meV_per_atom": 0, "magnetic_order": "none"}, "notes_on_the_results": {"notes": ["Charges from +1 to −1 were calculated, in a supercell of 80 atoms whose images lie 9.7 Å apart. There, at one mean-value k-point, away from Γ, VASP relaxed a range of defect structures with PBEsol, and then, with r²SCAN, the best at each charge that the defect held. A relaxation stops, often at its first step in the second functional, once it is predicted to gain under 4 meV more in the first or 8 meV in the second, and that gain is counted. One that runs out of steps may have up to 50 meV left. The size correction (after Kumagai and Oba) uses a static permittivity of 9.3 to 9.5 by axis.", "Aligned by the mean electrostatic potential, HSE06's valence-band top lies 0.83 eV below r²SCAN's, and its conduction-band bottom 0.26 eV above r²SCAN's, whose gap is 3.61 eV with the supercell's settings. Unless it is said below, a deep level stays put while those edges move, so its depth changes by that edge's shift.", "It isn't known whether the defect can turn negative.", "At a charge of +1, it has 3 O at 1.56 Å, where B had 3 O at 1.38 Å. At a charge of 0 the defect has the localised electron. 34% of its orbital is on one Si, with 49% in all on six O nearby. The Si's 3 bonds to O, of 1.56 Å, lengthen by 0.07 Å. The Si moves 0.49 Å out of the plane of those three.", "At a charge of −1 it or the atoms near it can rearrange, but the best such structure that was found misses being stable by 0.57 eV where it comes nearest: it has 3 O at 1.66 Å, where B had 3 O at 1.38 Å, and lies 0.6 Å off the site.", "The following capture's numbers are only for information, and aren't settled, since the energy of one of its two charges isn't. At a charge of 0 the defect can capture a hole from the valence-band top, which frees 3.86 eV. The atoms then move, and give 1.54 eV to phonons, so the emission peaks at 2.32 eV. Of that relaxation, 0.37 eV is the correction for the cell's size, mostly for the ions' polarisation beyond it. The motion and its forces are only those within the cell. By the forces that set off that motion, the phonons' mean energy is 67 meV, and so the Huang–Rhys factor is 23. That makes the band 0.75 eV wide at half its height in the cold, and 0.81 eV at 300 K. The two states' parabolas cross 0.88 eV up, which is the classical barrier to capture without light. Any error in HSE06's gap passes into these energies. Stiff modes rule the phonons' mean energy, so the Huang–Rhys factor is a lower bound. The hole is taken from its band's edge, though by this method it first traps itself in this crystal, by 0.49 eV, which would lower the zero-phonon line by as much. In our tests in GaN, this method's emission peaks were 0.15 to 0.9 eV too low.", "At a charge of 0 the electron is loosely trapped. In our tests such ones came out up to 1.1 eV deeper than in HSE06, so that charge's energy and levels aren't settled.", "These numbers aren't settled, and are only for information. With the Fermi level at the valence-band top, the formation energy came out at 2.76 eV at a charge of 0. A localised carrier's energy is from an orbital of the distorted cell without it, and moves with its band edge from r²SCAN to HSE06. Counted from the valence-band top, the runs put the level (+1/0) at 3.86 eV.", "O₂ is taken as no richer than at 1000 K and 1 bar, and all else is at 0 K. With the Fermi level less than 1.10 eV above the valence-band top its energy is below zero, so it would form until it had pushed the Fermi level back.", "Only the nearest neighbours are listed, so longer bonds may be left out. HSE06 often makes so wide a gap too narrow, by a few tenths of an eV or, in the widest, by over 2 eV, so levels may lie further from one edge or both than is given, and one just inside the true gap may be missed. The edges' error also passes into the formation energies of charged states, and of those with a shallow or localised carrier."]}, "run_times": {"this_property": ["Our DFT code, r²SCAN single point (10 atoms, 108 k-points): 4 s on 4 vCPUs (AMD EPYC 9R45).", "Our DFT code, HSE06 single point (10 atoms, 4×4×4 k-mesh): 5 s on 16 vCPUs (AMD EPYC).", "Our DFT code, r²SCAN single point with band energies (10 atoms, 196 k-points, bands at 4 k-points): 6 s on 4 vCPUs (Intel Xeon 6975P-C).", "Our DFT code, r²SCAN DFPT Γ-point phonons, permittivity and Born charges with their ground state (10 atoms, 108 k-points, further k-points of its own for the field's response): 21 s on 4 vCPUs (Intel Xeon 6975P-C).", "pydefect, finite-size charge corrections, 14 runs: 2 to 5 s each on 4 vCPUs, summing to 37 s.", "Its runs, timed or not, include those on the perfect crystal, and any on an element, but not those behind its hull of competing phases."]}}